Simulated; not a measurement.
{"formula": "Bi6HfO8(PO4)2", "space_group": "C2", "property": "Seebeck coefficient against doping and temperature", "of": {"carriers": "electrons"}, "method": {"name": "Boltzmann equation at a constant relaxation time, on HSE06's bands with spin–orbit coupling, as our own script fitted them to its levels and r²SCAN's", "program": "The DFT code and BoltzTraP2 26.3.1", "known_error": "In our only tests with gaps over 1 eV in r²SCAN, on three oxides and TiCoSb, whose gaps reach 2.2 eV, it fell short of all 14 measured coefficients, typically by a third."}, "notes": ["BoltzTraP2 interpolated the bands from 283 k-points that symmetry leaves distinct, and misses further points near the edges by about 1 meV.", "Each mass is that of one parabolic band with as many electrons and the same conductivity or Seebeck coefficient.", "While one sign of carrier conducts, the coefficient depends on how the relaxation time changes with energy, and not on its length. The second set of values has scattering in proportion to the density of states, which in doped crystals missed measurements by more, nearly always falling short, and sometimes had the wrong sign.", "The highest power factor is sought among the dopings of 10¹⁷ to 10²¹ per cm³ that give the coefficient the carriers' own sign, and leave the Fermi level within 0.5 eV of the gap.", "Doping only moves the Fermi level in the static crystal's bands, which is crude at 10²¹ per cm³. Phonon drag and polarons are left out, and whether the crystal can be so doped or so heated isn't calculated.", "The remaining notes are on the crystal's structure and ground state.", "With spin–orbit coupling a gap in r²SCAN is usually too narrow, so it needn't be nearer the real one than the gap without."], "caution": "Some of these results are doubtful; see the notes after them.", "structure": {"cell": {"a": 15.581, "b": 5.458, "c": 11.429, "beta": 132.78}, "sites": [["Bi", "4c", 0.0089, 0, 0.3503], ["Bi", "4c", 0.1654, 0.4974, 0.6786], ["Bi", "4c", 0.1799, 0.5556, 0.0174], ["Hf", "2a", 0, 0.9827, 0], ["P", "4c", 0.1326, 0.4794, 0.2774], ["O", "2b", 0, 0.2493, 0.5], ["O", "2b", 0, 0.7638, 0.5], ["O", "4c", 0.0507, 0.6972, 0.166], ["O", "4c", 0.0683, 0.2427, 0.172], ["O", "4c", 0.1383, 0.4644, 0.4144], ["O", "4c", 0.1465, 0.7367, 0.8189], ["O", "4c", 0.1474, 0.2304, 0.8142], ["O", "4c", 0.1529, 0.9294, 0.058], ["O", "4c", 0.2486, 0.5017, 0.318]], "relaxed_in": "r²SCAN", "starting_structure": "a guess, made by putting other elements into another crystal's structure, and relaxing or resizing it with learned potentials"}, "values": {"net_doping_per_cm3": [1e+18, 1e+19, 1e+20, 1e+21], "seebeck_coefficient_microvolt_per_K": {"300 K": [-526, -328, -138, -17], "600 K": [-595, -397, -201, -37], "900 K": [-633, -434, -237, -60]}, "seebeck_coefficient_with_scattering_by_density_of_states_microvolt_per_K": {"300 K": [-496, -299, -114, 7], "600 K": [-566, -368, -175, 1], "900 K": [-602, -404, -207, -13]}, "seebeck_coefficient_by_axis_microvolt_per_K": {"best conducting": {"300 K": [-524, -327, -139, -23], "600 K": [-597, -399, -204, -48], "900 K": [-638, -440, -244, -71]}, "second": {"300 K": [-528, -330, -140, -7], "600 K": [-594, -396, -200, -20], "900 K": [-628, -429, -231, -40]}, "third": {"300 K": [-518, -319, -120, -29], "600 K": [-572, -373, -176, -63], "900 K": [-615, -417, -222, -86]}}, "conductivity_over_relaxation_time_1e18_per_ohm_m_s": {"300 K": [0.031, 0.32, 3.2, 23], "600 K": [0.031, 0.31, 3.0, 22], "900 K": [0.028, 0.28, 2.8, 20]}, "conductivity_over_relaxation_time_by_axis_1e18_per_ohm_m_s": {"best conducting": {"300 K": [0.049, 0.49, 4.9, 39], "600 K": [0.048, 0.48, 4.7, 37], "900 K": [0.045, 0.45, 4.4, 34]}, "second": {"300 K": [0.041, 0.41, 4.2, 29], "600 K": [0.04, 0.4, 4.0, 26], "900 K": [0.036, 0.36, 3.5, 23]}, "third": {"300 K": [0.0045, 0.045, 0.44, 1.9], "600 K": [0.0038, 0.038, 0.35, 2.0], "900 K": [0.0032, 0.032, 0.3, 1.9]}}, "fermi_level_above_the_conduction_band_bottom_eV": {"300 K": [-0.1, -0.04, 0.05, 0.31], "600 K": [-0.24, -0.12, 0.02, 0.3], "900 K": [-0.41, -0.23, -0.03, 0.28]}, "conductivity_mass_in_electron_masses": {"300 K": [0.9, 0.89, 0.88, 1.2], "600 K": [0.92, 0.92, 0.93, 1.3], "900 K": [1.0, 1.0, 1.0, 1.4]}, "seebeck_mass_in_electron_masses": {"300 K": [1.3, 1.3, 1.2, 0.55], "600 K": [1.1, 1.1, 1.0, 0.62], "900 K": [0.98, 0.98, 0.95, 0.68]}, "highest_power_factor_over_relaxation_time_1e10_W_per_m_K2_s": {"300 K": 6.1, "600 K": 13, "900 K": 17}, "doping_at_that_power_factor_per_cm3": {"300 K": 8e+19, "600 K": 2e+20, "900 K": 2e+20}, "seebeck_coefficient_at_that_power_factor_microvolt_per_K": {"300 K": -156, "600 K": -167, "900 K": -176}, "gap_of_these_bands_eV": 3.78}, "ground_state": {"method": "r²SCAN", "program": "dft", "energy_above_hull_meV_per_atom": 0, "magnetic_order": "none"}, "notes_on_the_results": {"notes": ["The bands are r²SCAN's, corrected by a fit to HSE06's own levels at 36 k-points. Near the edges the fit misses a point that is left out of it by about 5 meV, on average.", "The bands have a gap of 3.78 eV, against a gap of 3.05 eV in r²SCAN with spin–orbit coupling.", "Within 0.3 eV of their bottom, the conduction bands have minima at the zone-boundary point k = (1, 0, −0.5) (one valley) and at Γ (one valley, in one spin–orbit branch, 0.03 eV higher). Here k is in the reciprocal axes of the conventional cell. Valleys with a barrier of under 15 meV between them count as one. Where the coupling parts the spins, a valley that is named for a point may lie beside it.", "The values without an axis are for grains of all orientations side by side. In so low a symmetry the axes are the conductivity's principal ones, which are found anew at each doping and temperature. It can conduct under 5% as well along the third as it does at best, so the coefficient there is of little use.", "The remaining notes are on the crystal's structure and ground state.", "Without spin–orbit coupling, a wide gap in r²SCAN of an oxide of Bi is typically within about 10% of the measured edge of absorption."]}, "run_times": {"this_property": ["r²SCAN+SOC single point with band energies, 8 runs (25 atoms, 24 k-points): from 27 s (bands at 20 k-points) to 3.5 min (bands at 71 k-points) on 16 vCPUs, summing to 13 min.", "Gaussian-process model of a hybrid's correction to the bands, 3 runs: 2 to 4 s each on 4 vCPUs (AMD EPYC), summing to 9 s.", "HSE06+SOC single point with band energies, 4 runs (25 atoms, 12 k-points, light settings): from 3.8 min to 7.7 min (both of those: bands at 9 k-points) on 32 vCPUs (Intel Xeon), summing to 23 min.", "BoltzTraP2, band interpolation and Boltzmann transport (25 atoms, 34 bands, 283 irreducible k-points): 9 s on 4 vCPUs (AMD EPYC).", "BoltzTraP2, band interpolation and search for valleys (25 atoms, 34 bands, 283 irreducible k-points): 4 s on 4 vCPUs (AMD EPYC).", "Together these used 16 vCPU-hours."]}}